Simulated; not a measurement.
{"formula": "AgBiMo2O8", "space_group": "I-4m2", "property": "large polarons", "method": {"name": "r²SCAN, by Fröhlich's model and Feynman's solution of it, from the band masses, the Born charges and the vibrations at Γ", "program": "dft", "known_error": "In our tests on six simple semiconductors and halides, the electrons' coupling lay within 20% of the value that follows from measurements in five (listed by Devreese, arXiv:cond-mat/0004497) and was half of it in CuCl (whose measured phonon we took from memory), and holes, edges of d or f bands and compounds of Pb, Bi or Po weren't tested."}, "notes": ["The values leave out spin–orbit coupling.", "The remaining notes are on the crystal's structure and ground state.", "r²SCAN puts Cu's and Ag's filled d levels too high, so such a compound's gap is typically 0.8 to 1.5 eV too narrow, and can close.", "With spin–orbit coupling a gap in r²SCAN is usually too narrow, so it needn't be nearer the real one than the gap without."], "caution": "Some of these results are doubtful; see the notes after them.", "values": {"electron_frohlich_coupling": null, "electron_polaron_binding_meV": null, "electron_polaron_mass_m_e": null, "hole_frohlich_coupling": null, "hole_polaron_binding_meV": null, "hole_polaron_mass_m_e": null, "mean_longitudinal_polar_phonon_meV": null}, "structure": {"cell": {"a": 7.449, "c": 6.644}, "sites": [["Ag", "2a", 0, 0, 0], ["Bi", "2c", 0, 0.5, 0.25], ["Mo", "2b", 0, 0, 0.5], ["Mo", "2d", 0, 0.5, 0.75], ["O", "8i", 0.1946, 0, 0.6519], ["O", "8i", 0.3165, 0, 0.0795]], "relaxed_in": "r²SCAN", "starting_structure": "a calculated one from the Alexandria database"}, "ground_state": {"method": "r²SCAN", "program": "dft", "energy_above_hull_meV_per_atom": 61, "magnetic_order": "none"}, "notes_on_the_results": {"notes": ["A vibration at Γ is too near zero to tell whether the crystal would distort. It lies at 19i cm⁻¹, and its kinetic energy is 46% Bi and 38% O. The model can't be solved with that vibration. ε∞, which doesn't depend on the vibrations, is 4.52.", "The remaining notes are on the crystal's structure and ground state.", "The crystal lies 61 meV per atom above another structure of this formula, one from OQMD in space group I-4."]}, "run_times": {"this_property": ["r²SCAN DFPT Γ-point phonons, permittivity and Born charges with their ground state (12 atoms, 5×5×5 k-mesh, further k-points of its own for the field's response): 58 s on 16 vCPUs (Intel Xeon).", "r²SCAN single point with band energies, 5 runs (12 atoms, 45 k-points): from 10 s (bands at 1 k-point) to 30 s (bands at 50 k-points) on 4 vCPUs (Intel Xeon), summing to 93 s.", "Together these used 22 vCPU-minutes."]}}